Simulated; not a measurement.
{"formula": "ZnS", "space_group": "P6_3mc", "property": "point defect", "of": {"defect": "Zn on S's site", "site": ["S", "2a", 0, 0, 0.1871]}, "method": {"name": "r²SCAN supercell at one k-point, searched from several starting structures in PBEsol, corrected for its size, and set against HSE06's band edges, with the energies of the states that are stable or nearly so from a larger supercell of 112 atoms", "program": "VASP 6.6.1, with our DFT code for the band edges and the permittivity, and pydefect 0.10.1 for the correction", "known_error": "This sort of defect wasn't checked systematically, but donors' levels deeper than 0.1 eV were 0.4 eV from measured ones on average, and anion vacancies' 0.6 eV; formation energies were 0.5 eV off for Schottky and Frenkel pairs, nearly all in halides, and a like calculation of neutral oxygen vacancies was 0.8 eV off; those tests had no larger supercell."}, "notes": ["The remaining notes are on the crystal's structure and ground state.", "The gap in r²SCAN is typically 20 to 30% too narrow, by our tests."], "caution": "Some of these results are doubtful; see the notes after them.", "values": {"host_band_gap_eV": 3.4, "stable_charges": [2, 1, 0, -1], "further_charges_may_be_stable": true, "transition_levels": [{"charges": "+2/+1", "above_valence_band_eV": 1.74, "below_conduction_band_eV": 1.66}, {"charges": "+1/0", "above_valence_band_eV": 1.99, "below_conduction_band_eV": 1.41}, {"charges": "0/-1", "above_valence_band_eV": 2.78, "below_conduction_band_eV": 0.63}], "formation_energy_with_fermi_level_at_valence_band_top_eV": {"+2": -0.51, "+1": 1.24, "0": 3.23, "-1": 6.01, "-2": 9.48, "-3": 13.15}, "formation_energy_with_fermi_level_in_mid_gap_eV": 2.9, "growth_for_these_energies": {"favours_the_defect": "most", "chemical_potentials_from_elements_at_0_K_eV": {"Zn": 0.0, "S": -1.96}, "in_equilibrium_with": ["elemental Zn"]}, "opposite_growth": {"chemical_potentials_from_elements_at_0_K_eV": {"Zn": -1.96, "S": 0.0}, "in_equilibrium_with": ["elemental S"], "adds_to_formation_energy_eV": 3.92}, "unpaired_electrons": {"+2": 0, "+1": 1, "0": 0, "-1": 1}, "capture_of_a_carrier": {"charge_before": 1, "captures": "hole", "zero_phonon_line_eV": 1.74, "relaxation_energy_eV": 0.62, "mean_phonon_energy_meV": 21, "huang_rhys_factor": 29.5, "classical_barrier_to_nonradiative_capture_eV": 0.51, "emission_peak_if_radiative_eV": 1.12, "emission_width_at_300_K_eV": 0.43}}, "structure": {"cell": {"a": 3.809, "c": 12.466}, "sites": [["Zn", "2a", 0, 0, 0], ["Zn", "2b", "1/3", "2/3", 0.2499], ["S", "2a", 0, 0, 0.1871], ["S", "2b", "1/3", "2/3", 0.4375]], "relaxed_in": "r²SCAN", "starting_structure": "a measured one from the Crystallography Open Database"}, "ground_state": {"method": "r²SCAN", "program": "our DFT code", "energy_above_hull_meV_per_atom": 0, "magnetic_order": "none"}, "notes_on_the_results": {"notes": ["Charges from +2 to −4 were calculated, in a supercell of 56 atoms whose images lie 10.1 Å apart. There, at one mean-value k-point, away from Γ, VASP relaxed 60 defect structures with PBEsol, and then, with r²SCAN, the best at each charge that the defect held. A relaxation stops, often at its first step in the second functional, once it is predicted to gain under 4 meV more in the first or 8 meV in the second, and that gain is counted. One that runs out of steps may have up to 50 meV left. The size correction (after Kumagai and Oba) uses a static permittivity of 8.4 to 8.6 by axis. Each of two sites of S had its own search through the charges. The numbers here are for the site S1, on which the defect costs least in r²SCAN, to within 0.05 eV, at a charge of 0.", "Aligned by the mean electrostatic potential, HSE06's valence-band top lies 0.46 eV below r²SCAN's, and its conduction-band bottom 0.20 eV above r²SCAN's, whose gap is 2.74 eV with the supercell's settings. Unless it is said below, a deep level stays put while those edges move, so its depth changes by that edge's shift.", "With r²SCAN, VASP also relaxed the states that are stable or nearly so in a larger supercell, of 112 atoms whose images lie 13.2 Å apart, and corrected them likewise. That changed their energies by −0.03 eV at +2, +0.03 eV at +1, +0.13 eV at 0, +0.10 eV at −1 and +0.23 eV at −2. The results include those changes, while the structures, the relaxation that follows a capture and any other state's energy are the first cell's. Counting from the valence-band top, the first cell alone gave (+2/+1) at 1.68 eV; (+1/0) at 1.89 eV; (0/−1) at 2.81 eV; (−1/−2) at 3.34 eV. A still larger cell might move (+1/0) by up to as much again, either way.", "At a charge of −1, with one unpaired electron and 66% of the atoms' spin on three Zn, it has 4 Zn at 2.33 to 2.43 Å, where S had 4 Zn at 2.33 Å, and lies 0.3 Å off the site, and 2 Zn atoms have moved 0.7 Å off their sites. At a charge of 0, it has 4 Zn at 2.41 to 2.44 Å, where S had 4 Zn at 2.33 Å, and lies 0.3 Å off the site, and 2 Zn atoms have moved 0.6 to 0.7 Å off their sites. At a charge of +1, with one unpaired electron and 60% of the atoms' spin on three Zn, it has 4 Zn at 2.48 to 2.70 Å, where S had 4 Zn at 2.33 Å. At a charge of +2, it has 4 Zn at 2.78 Å, where S had 4 Zn at 2.33 Å.", "At a charge of −2 it or the atoms near it can rearrange, but the best such structure that was found misses being stable by 0.06 eV where it comes nearest: it has 5 Zn at 2.28 to 2.49 Å, where S had 4 Zn at 2.33 Å, and one Zn atom has moved 1.4 Å towards the defect's site.", "At a charge of +1 the defect can capture a hole from the valence-band top, which frees 1.74 eV. The atoms then move, by 4.7 amu^½ Å in mass-weighted distance, and give 0.62 eV to phonons, so the emission peaks at 1.12 eV. Of that relaxation, 0.13 eV is the correction for the cell's size, mostly for the ions' polarisation beyond it. The motion and its forces are only those within the cell. By the forces that set off that motion, the phonons' mean energy is 21 meV, and so the Huang–Rhys factor is 29. That makes the band 0.27 eV wide at half its height in the cold, and 0.43 eV at 300 K. The two states' parabolas cross 0.51 eV up, which is the classical barrier to capture without light. Any error in HSE06's gap passes into these energies. Stiff modes rule the phonons' mean energy, so the Huang–Rhys factor is a lower bound. In our tests in GaN, this method's emission peaks were 0.15 to 0.9 eV too low.", "The levels on the other site are only for information, and are from r²SCAN's energies in the first supercell, counted from HSE06's valence-band top. On S2 it costs as much in mid-gap, and has (+2/+1) at 1.70 eV; (+1/0) at 1.97 eV; (0/−1) at 2.73 eV.", "A separate search, for the crystal's doping limits, found this defect lower in the first supercell, with a formation energy at the valence-band top of −0.75 eV at a charge of +4, though perhaps on another site. So a stable charge or a level may be missing or wrong here.", "With the Fermi level at the valence-band top, the formation energy is 17.62 eV at a charge of −4. By these runs that charge is never stable, and in a larger cell the defect may not keep it.", "With the Fermi level less than 0.25 eV above the valence-band top its energy is below zero, so it would form until it had pushed the Fermi level back.", "The size correction reaches 1.9 eV in the first supercell, so the energy at a charge of −3 is less sure. Only the nearest neighbours are listed, so longer bonds may be left out. An element's sites are numbered in the order in which the structure lists them. HSE06 often makes so wide a gap too narrow, by a few tenths of an eV or, in the widest, by over 2 eV, so levels may lie further from one edge or both than is given, and one just inside the true gap may be missed. The edges' error also passes into the formation energies of charged states, and of those with a shallow or localised carrier.", "Another form of this crystal is 1 meV per atom lower, so this one may be unstable to a distortion that this supercell can't hold."]}, "run_times": {"this_property": ["Our DFT code, r²SCAN single point (8 atoms, 72 k-points): 7 s on 4 vCPUs (AMD EPYC).", "Our DFT code, HSE06 single point (8 atoms, 72 k-points): 16 s on 16 vCPUs (AMD EPYC).", "Our DFT code, r²SCAN single point with band energies (8 atoms, 192 k-points, bands at 4 k-points): 6 s on 4 vCPUs (AMD EPYC).", "Our DFT code, r²SCAN DFPT Γ-point phonons, permittivity and Born charges with their ground state (8 atoms, 147 k-points, further k-points of its own for the field's response): 23 s on 16 vCPUs (AMD EPYC).", "pydefect, finite-size charge corrections, 65 runs: 2 to 3 s each on 4 vCPUs (AMD EPYC), summing to 2.5 min.", "Its runs, timed or not, include those on the perfect crystal, and any on an element, but not those behind its hull of competing phases."]}}